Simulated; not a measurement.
{"formula": "RbNa2UBr6", "space_group": "R3", "property": "band gap", "method": {"name": "HSE06, without phonons or spin–orbit coupling", "program": "dft", "known_error": "We have no test on such magnets, and in our tests on four magnetic dioxides of actinides HSE06 missed the measured gap by 0.3 eV on average."}, "notes": ["Spin–orbit coupling, which is left out, splits a partly filled f shell, and may change this gap markedly.", "Coordinates of k are in the reciprocal axes of the conventional cell.", "The remaining notes are on the crystal's structure and ground state.", "The ground state's moments on uranium are the spins alone, without the orbital moments that spin–orbit coupling brings. The real moments on uranium, and their order, may be quite different, or they may vanish.", "r²SCAN+U can choose the wrong magnetic order, or give one to a crystal that really has none."], "caution": "The crystal's structure or ground state is in some doubt; see the notes after the results.", "values": {"band_gap_eV": 3.14, "gap_type": "direct", "valence_top_at": "Γ", "conduction_bottom_at": "Γ", "least_direct_gap_eV": 3.14, "band_gap_with_spin_orbit_eV": null, "sizes_of_the_largest_moments_within_atomic_spheres_μB": {"U": 2.79}}, "structure": {"cell": {"a": 7.669, "c": 20.801}, "sites": [["Rb", "3a", 0, 0, 0], ["Na", "3a", 0, 0, 0.2029], ["Na", "3a", 0, 0, 0.7172], ["U", "3a", 0, 0, 0.5226], ["Br", "9b", 0.0017, 0.3271, 0.1203], ["Br", "9b", 0.0871, 0.7382, 0.2819]], "relaxed_in": "r²SCAN+U (U = 1 eV on uranium)", "starting_structure": "a calculated one from the Alexandria database"}, "ground_state": {"method": "r²SCAN+U", "program": "dft", "energy_above_hull_meV_per_atom": 34, "band_gap_eV": 2.61, "band_gap_with_spin_orbit_eV": 2.42, "magnetic_order": "ferromagnetic", "kind_of_order_is_decided_in_this_method": false}, "notes_on_the_results": {"notes": ["Both edges belong to the majority spin.", "The valence bands are as high at a point near k = (0.38, −0.25, 0.31), to within 0.01 eV.", "HSE06 with spin–orbit coupling isn't set up here for magnets. The change that the coupling makes in r²SCAN+U would leave a gap of 2.95 eV, but what it does to this partly filled shell there needn't hold in HSE06.", "The remaining notes are on the crystal's structure and ground state.", "The magnetic order is undecided, since the lowest states are too close to rank with confidence. The spins lie 7.7 Å or more apart and hardly couple, so they would be paramagnetic at all but the lowest temperatures.", "The gap depends on the order: in r²SCAN+U and on the same k-points, another state, with opposed spins and no net moment, has a gap that is 0.05 eV wider."]}, "run_times": {"this_property": ["HSE06 single point with band energies, 2 runs (10 atoms, 25 k-points, bands at 4 k-points, spin-polarised): 2.4 to 4.6 min each on 16 vCPUs.", "PBEsol+U single point, 3 runs (10 atoms, 2×2×2 k-mesh, spin-polarised): 5 to 35 s each on 4 vCPUs (AMD EPYC), summing to 54 s.", "PBEsol+U search for the lowest filling of the orbitals (10 atoms, 2×2×2 k-mesh, spin-polarised, light settings): 2.3 min on 4 vCPUs (AMD EPYC).", "Together these used 2.1 vCPU-hours."]}}